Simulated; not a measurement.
{"formula": "CeBeSc2N4", "space_group": "Cmcm", "property": "refractive index and optical absorption", "method": {"name": "r²SCAN by independent particles, moved to HSE06's gap, without excitons, local fields, phonons or spin–orbit coupling", "program": "dft", "known_error": "In our tests on 54 crystals with direct gaps over 1.2 eV, it missed the refractive index measured below the gap by 3% on average, while Abbe numbers were about a quarter too high, and absorption near the edge was often only half the measured."}, "notes": ["The onsets share the error of HSE06's gap. In our three tests on gaps that end in an empty f level, HSE06 without spin–orbit coupling lay 0 to 1.1 eV above the measured optical gap."], "caution": "Some of these results are doubtful; see the notes after them.", "values": {"refractive_index_at_long_wavelengths": 3.11, "electronic_permittivity": 9.68, "refractive_index_at_589_nm": 4.06, "refractive_index_at_589_nm_by_polarisation": {"along a": 4.04, "along b": 4.13, "along c": 4.02}, "birefringence_at_long_wavelengths": 0.113, "birefringence_at_589_nm": 0.104, "abbe_number": null, "onset_of_direct_absorption_at_1_per_μm_eV": 1.8, "onset_above_band_gap_eV": 0.9, "onset_of_direct_absorption_at_10_per_μm_eV": 2.16, "direct_absorption_at_589_nm_per_μm": 8.0, "efficiency_of_an_ideal_solar_cell_0.5_μm_thick_by_direct_absorption_percent": 11.5}, "structure": {"cell": {"a": 3.196, "b": 10.526, "c": 10.724}, "sites": [["Ce", "4c", 0, 0.1029, 0.25], ["Be", "4c", 0, 0.8294, 0.25], ["Sc", "8f", 0, 0.3678, 0.0505], ["N", "4a", 0, 0, 0], ["N", "4c", 0, 0.4307, 0.25], ["N", "8f", 0, 0.2674, 0.6249]], "relaxed_in": "r²SCAN", "starting_structure": "a calculated one from the Alexandria database"}, "ground_state": {"method": "r²SCAN", "program": "dft", "energy_above_hull_meV_per_atom": 31, "magnetic_order": "none"}, "notes_on_the_results": {"notes": ["Every transition is moved up by 0.88 eV, which makes the least direct gap 1.56 eV, as in HSE06. The band gap in HSE06 is 0.91 eV, and without phonons nothing is absorbed between the two.", "The transition across r²SCAN's least direct gap, at Γ, is weak: its Kane energy 2|p|²/m is 0.02 eV, as a mean over polarisations (0.00 along a, 0.00 along b and 0.06 along c). The first transition at that point whose mean Kane energy is 1 eV or more lies 3.01 eV higher.", "Some polarisation reaches 1 per μm at 1.71 eV, and at 1.92 eV all of them do, a spread of 0.22 eV. By axis, it is first reached at 1.92 eV along a, 1.71 eV along b and 1.80 eV along c.", "Up to 9 eV, the mean ε₂, smoothed by 0.1 eV, has peaks of 12 at 2.9 eV, 6.3 at 5.9 eV and 8.5 at 8.3 eV.", "Light of 589 nm lies above the direct gap, so the index there is the real part of a complex one, which we haven't tested and which can change fast with the wavelength. The mean index doesn't rise from 656 nm to 486, where it is 3.80 and 3.74, so it has no Abbe number.", "Sunlight (AM1.5G) offers 52.1 mA/cm² above the band gap of 0.91 eV, of which a film 500 nm thick on a mirror, with no reflection at its front, absorbs 21.0 by direct transitions. With only the radiative loss of a perfect absorber with that gap, a film's efficiency would be 11.5%. With so indirect a gap a real film also absorbs with a phonon's help, as silicon does, and could be far more efficient. That is as uncertain as the absorption near the edge.", "The shift exceeds the gap that it corrects, so the strength of the absorption near the edge is uncertain. r²SCAN misplaces the f levels of Ce, so the transitions from or to them are unreliable.", "The remaining notes are on the crystal's structure and ground state.", "In r²SCAN, a gap as narrow as this crystal's is often half the real one, or less."]}, "run_times": {"this_property": ["HSE06 single point with band energies (16 atoms, 96 k-points, bands at 1 k-point): 1.9 min on 16 vCPUs (Intel Xeon).", "HSE06 single point (16 atoms, 96 k-points): 1.9 min on 16 vCPUs (AMD EPYC).", "r²SCAN single point with independent-particle optics (16 atoms, 192 k-points, 143 bands, k·p interpolation between the k-points): 2.8 min on 4 vCPUs (Intel Xeon).", "r²SCAN single point with independent-particle optics (16 atoms, 192 k-points, 1 k-point for the optics, 65 empty bands): 78 s on 4 vCPUs (Intel Xeon).", "Together these used 77 vCPU-minutes."]}}